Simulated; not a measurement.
{"material": "amorphous SiO₂/largely crystalline HfO₂ with an oxide layer of 50% Na and 50% Nb", "family": "dipole layers between amorphous silica and largely crystalline hafnia", "design": {"dopant": "Na", "codopant": "Nb", "share": 50}, "added_cations_1e14_per_cm2": {"Na": 3.63, "Nb": 3.63}, "method": "Learned potentials made this structure. NEP89 quenched the two films, and PET-MAD relaxed them, and then, with every mass set to 25 u, melted the middle of the stack at 5000 K, held it at 3200 K for 4.5 ps, cooled it to 1400 K in 9 ps and then to 100 K, and relaxed it. r²SCAN at 500 eV (PAW, Γ point, dipole correction) then relaxed it for up to 12 steps, towards 0.12 eV/Å. Atoms tagged 0 stayed where the potentials put them, and those tagged 2 moved as one body. The undoped stacks' and crystalline oxides' values were calculated beforehand in the DFT code, with the same PAW files. A threshold shift is the vacuum step of a blank, which is the same stack with a layer of HfO₂, less this stack's.", "check_against_measurements": "This method missed its check: for six elements, differences between mean shifts were 0.32 V off, where 0.25 was allowed and predicting no change gives 0.44. That supports a large change's direction, and not its size. The other quantities are unchecked. No measured shift was compared for Na. No measured shift was compared for Nb.", "limits": "There is no silicon channel, gate metal or fixed charge, and the layer was put at the interface by hand. The potentials have no explicit long-range electrostatics. PET-MAD's energies favour large dipoles more than r²SCAN's do, so it probably exaggerates differences between layers. The slab's free faces can set its gap. The melt's height is fixed by an assumed volume for each oxide, which the added thickness mostly repeats.", "note": "This is one small glass. Its step scatters from glass to glass by 0.6 to 1.2 V, depending on the layer, so only the mean of many is a prediction. A state's shares are as the DFT code divides it among the atoms, and another division would give other shares.", "zero_of_the_shifts": "The blank only adds HfO₂ to HfO₂, which should shift nothing, yet its vacuum step lies 0.26 ± 0.05 V from that of the stack with no layer, for an unknown cause. So the zero of these shifts is unsure by about that much, and those from the blank were mostly more negative than the measured ones.", "threshold_shift_of_all_cells_V": {"mean": -1.181, "standard_error": 0.086, "cells": 126, "mean_from_the_stack_with_no_layer": -0.92}, "r2SCAN": {"vacuum_step_hafnia_less_silica_eV": -0.083, "slab_gap_eV": 3.284, "highest_filled_state_shares": {"O": 0.93, "Si": 0.0, "Hf": 0.06, "Nb": 0.0, "Na": 0.0}, "lowest_empty_state_shares": {"O": 0.32, "Si": 0.03, "Hf": 0.01, "Nb": 0.64, "Na": 0.0}, "threshold_shift_V": -1.747, "largest_force_left_eV_per_angstrom": 0.076, "dopants": {"Na": {"effective_coordination_number": 3.64, "oxygen_bond_angstrom": 2.367, "share_of_its_oxygens_on_Si": 0.47, "share_of_its_oxygens_on_Hf": 0.6}, "Nb": {"effective_coordination_number": 4.41, "oxygen_bond_angstrom": 1.904, "share_of_its_oxygens_on_Si": 0.22, "share_of_its_oxygens_on_Hf": 0.56}}, "Si_O_Si_bridges": 44, "oxygens_on_one_Si": 8, "O_O_bonds": 0}, "structure_from_the_learned_potentials": {"cell_angstrom": [10.5, 10.5, 29.0], "elements": "O O Si O O Si O O O O Si Si O Si O O Si Si Si O Si O O O Si Si O O O O Si Si O O O O Si O O O O O Si O Si Si O Si O O O O Si O O O O O O O O Si O Si Si Si O O Si O O O O O Hf O O O O O O Hf Hf Hf Hf O Hf Hf O O O O O O O Hf O Hf O O O O O O Hf O Hf Hf O O Hf O Hf O O O O O Hf Hf Hf O O Hf O O O Hf O O O Hf Hf O O Hf O O O O Hf Hf O O Nb O Na Nb O Nb O Na Na O O O O O Na O O O Nb O", "tags": "10011100110111100111001010010100011010000001010000110001011001111111010121122121211112211111222221211221122211222122111111112222111221221211222211111111111111111111", "positions_angstrom": [[8.811, 3.526, 9.717], [4.109, 6.675, 7.46], [1.584, 4.051, 7.983], [9.014, 9.835, 12.256], [5.522, 3.638, 10.942], [2.56, 4.909, 10.962], [2.352, 7.379, 5.707], [8.678, 5.124, 7.6], [1.402, 9.539, 19.764], [7.992, 2.607, 12.168], [1.629, 8.667, 6.428], [8.886, 3.698, 13.07], [4.048, 7.913, 18.12], [1.514, 9.05, 9.569], [3.665, 2.111, 9.981], [1.655, 8.47, 8.054], [7.398, 9.168, 8.516], [5.105, 6.667, 14.82], [9.275, 10.069, 10.686], [1.122, 1.657, 15.25], [3.836, 0.393, 6.285], [2.869, 3.189, 7.515], [6.117, 5.701, 13.886], [0.127, 3.354, 7.819], [7.131, 6.192, 12.74], [7.943, 5.652, 6.236], [7.91, 9.407, 5.416], [10.456, 9.178, 10.05], [6.96, 10.434, 7.596], [5.897, 8.026, 15.113], [5.672, 6.67, 7.88], [6.789, 10.482, 5.975], [5.194, 10.15, 5.735], [2.15, 0.037, 9.62], [3.834, 9.316, 12.516], [5.534, 3.272, 6.642], [7.713, 9.291, 13.095], [0.074, 8.82, 5.94], [6.182, 8.06, 8.576], [6.534, 6.389, 6.549], [7.602, 4.289, 5.364], [2.514, 9.981, 6.033], [3.943, 3.288, 6.286], [4.778, 10.291, 10.286], [9.007, 8.393, 6.142], [4.906, 10.343, 11.918], [3.984, 0.674, 7.891], [2.973, 6.073, 6.454], [8.116, 2.613, 7.267], [3.692, 1.853, 5.531], [3.064, 3.654, 11.892], [1.713, 4.434, 9.622], [9.042, 3.619, 8.115], [3.614, 4.779, 5.632], [7.008, 1.477, 5.331], [6.454, 6.085, 11.275], [8.846, 6.849, 5.589], [1.786, 5.958, 11.91], [10.175, 3.459, 12.002], [8.65, 8.45, 7.74], [5.913, 5.393, 8.848], [3.646, 0.609, 9.433], [9.613, 1.148, 10.476], [9.16, 2.591, 11.001], [4.255, 2.689, 11.363], [5.469, 5.169, 10.394], [8.457, 5.24, 12.728], [3.934, 5.682, 10.501], [7.038, 2.917, 6.101], [7.882, 9.665, 9.955], [1.665, 5.462, 7.205], [4.64, 1.435, 12.332], [0.418, 6.038, 23.663], [10.241, 9.226, 16.031], [2.529, 4.247, 19.475], [8.058, 7.78, 21.654], [5.338, 0.784, 21.849], [1.465, 3.749, 17.764], [8.102, 2.528, 23.608], [4.0, 9.62, 20.023], [0.412, 2.538, 23.668], [7.867, 7.701, 19.553], [2.482, 7.72, 19.518], [7.892, 4.325, 16.214], [5.159, 6.043, 18.275], [0.411, 9.541, 23.669], [6.81, 4.279, 23.236], [7.625, 8.249, 16.201], [1.426, 0.831, 17.864], [4.064, 4.266, 18.079], [3.821, 6.9, 13.794], [6.656, 9.58, 19.634], [8.058, 4.277, 21.65], [8.102, 9.524, 23.614], [5.337, 4.284, 21.846], [1.56, 7.79, 23.24], [0.087, 0.786, 21.852], [2.737, 0.8, 19.605], [2.808, 7.795, 21.653], [3.891, 2.482, 19.982], [7.997, 6.294, 15.91], [8.058, 0.776, 21.656], [5.337, 7.787, 21.848], [1.467, 8.223, 17.665], [5.259, 2.682, 17.589], [0.085, 7.789, 21.853], [4.222, 2.535, 22.135], [6.808, 7.78, 23.238], [1.327, 2.458, 19.944], [9.108, 2.585, 20.0], [1.558, 0.789, 23.243], [8.107, 6.024, 23.609], [9.473, 2.533, 22.137], [6.607, 2.094, 19.003], [5.661, 2.532, 23.663], [2.853, 9.54, 23.613], [1.274, 6.548, 15.488], [6.56, 2.783, 16.076], [7.959, 4.442, 19.512], [10.451, 9.521, 18.289], [0.088, 2.523, 18.395], [9.334, 0.791, 18.04], [3.982, 6.068, 19.969], [7.946, 0.786, 19.559], [2.809, 4.287, 21.65], [2.858, 6.039, 23.604], [2.856, 2.542, 23.611], [9.475, 6.033, 22.136], [9.208, 9.504, 20.02], [2.779, 9.734, 15.613], [6.476, 7.682, 17.898], [9.471, 9.536, 22.14], [6.807, 0.779, 23.24], [8.936, 3.439, 14.625], [5.665, 6.033, 23.66], [4.225, 6.036, 22.131], [6.607, 4.538, 17.878], [0.087, 4.284, 21.852], [9.125, 6.02, 19.949], [8.935, 8.183, 17.907], [1.563, 4.286, 23.238], [4.221, 9.536, 22.138], [5.66, 9.532, 23.666], [2.808, 0.793, 21.656], [1.332, 8.284, 15.724], [6.375, 10.017, 12.507], [2.578, 4.726, 16.033], [2.479, 1.015, 16.171], [4.175, 0.638, 17.99], [5.251, 9.452, 18.31], [1.364, 8.418, 13.526], [5.983, 0.756, 14.996], [10.164, 5.794, 11.176], [2.274, 8.139, 10.628], [7.693, 7.691, 12.846], [9.092, 3.91, 17.769], [6.631, 6.042, 19.796], [6.421, 10.042, 16.973], [9.535, 0.787, 15.14], [4.699, 5.907, 16.163], [3.886, 2.235, 15.996], [7.935, 9.671, 14.629], [2.657, 7.741, 12.522], [1.532, 6.016, 19.5]]}, "structure_after_r2SCAN": {"cell_angstrom": [10.5, 10.5, 29.0], "elements": "O O Si O O Si O O O O Si Si O Si O O Si Si Si O Si O O O Si Si O O O O Si Si O O O O Si O O O O O Si O Si Si O Si O O O O Si O O O O O O O O Si O Si Si Si O O Si O O O O O Hf O O O O O O Hf Hf Hf Hf O Hf Hf O O O O O O O Hf O Hf O O O O O O Hf O Hf Hf O O Hf O Hf O O O O O Hf Hf Hf O O Hf O O O Hf O O O Hf Hf O O Hf O O O O Hf Hf O O Nb O Na Nb O Nb O Na Na O O O O O Na O O O Nb O", "tags": "10011100110111100111001010010100011010000001010000110001011001111111010121122121211112211111222221211221122211222122111111112222111221221211222211111111111111111111", "positions_angstrom": [[8.794, 3.495, 9.709], [4.109, 6.675, 7.46], [1.584, 4.051, 7.983], [8.937, 9.784, 12.271], [5.492, 3.646, 10.94], [2.52, 4.917, 10.941], [2.352, 7.379, 5.707], [8.678, 5.124, 7.6], [1.107, 9.512, 19.638], [7.897, 2.541, 12.121], [1.629, 8.667, 6.428], [8.733, 3.621, 13.088], [3.75, 7.854, 18.004], [1.483, 9.074, 9.557], [3.643, 2.119, 9.971], [1.655, 8.47, 8.054], [7.398, 9.168, 8.516], [4.895, 6.593, 14.73], [9.25, 10.058, 10.716], [0.964, 1.507, 14.997], [3.836, 0.393, 6.285], [2.869, 3.189, 7.515], [5.909, 5.633, 13.8], [0.127, 3.354, 7.819], [7.005, 6.156, 12.753], [7.943, 5.652, 6.236], [7.91, 9.407, 5.416], [10.432, 9.169, 10.071], [6.96, 10.434, 7.596], [5.653, 7.975, 14.979], [5.672, 6.67, 7.88], [6.789, 10.482, 5.975], [5.194, 10.15, 5.735], [2.071, 0.083, 9.564], [3.712, 9.359, 12.554], [5.534, 3.272, 6.642], [7.602, 9.246, 13.069], [0.074, 8.82, 5.94], [6.182, 8.06, 8.576], [6.534, 6.389, 6.549], [7.602, 4.289, 5.364], [2.514, 9.981, 6.033], [3.943, 3.288, 6.286], [4.67, 10.255, 10.274], [9.007, 8.393, 6.142], [4.808, 10.322, 11.901], [3.984, 0.674, 7.891], [2.973, 6.073, 6.454], [8.116, 2.613, 7.267], [3.692, 1.853, 5.531], [3.031, 3.667, 11.883], [1.703, 4.402, 9.607], [9.042, 3.619, 8.115], [3.614, 4.779, 5.632], [7.008, 1.477, 5.331], [6.404, 6.112, 11.252], [8.846, 6.849, 5.589], [1.71, 5.972, 11.837], [10.066, 3.45, 12.059], [8.65, 8.45, 7.74], [5.913, 5.393, 8.848], [3.586, 0.621, 9.421], [9.608, 1.132, 10.515], [9.116, 2.575, 11.009], [4.222, 2.698, 11.358], [5.43, 5.173, 10.383], [8.298, 5.165, 12.778], [3.894, 5.675, 10.462], [7.038, 2.917, 6.101], [7.872, 9.672, 9.949], [1.665, 5.462, 7.205], [4.603, 1.427, 12.309], [0.094, 5.995, 23.553], [10.057, 9.212, 15.926], [2.215, 4.199, 19.363], [7.734, 7.736, 21.544], [5.013, 0.741, 21.74], [1.154, 3.701, 17.65], [7.778, 2.485, 23.499], [3.701, 9.576, 19.909], [0.088, 2.495, 23.558], [7.567, 7.669, 19.447], [2.183, 7.658, 19.418], [7.575, 4.266, 16.15], [4.868, 5.987, 18.187], [0.086, 9.498, 23.56], [6.486, 4.236, 23.126], [7.321, 8.199, 16.128], [1.12, 0.801, 17.716], [3.746, 4.229, 17.962], [3.622, 6.836, 13.714], [6.353, 9.522, 19.525], [7.734, 4.234, 21.541], [7.778, 9.482, 23.505], [5.013, 4.241, 21.736], [1.236, 7.746, 23.131], [-0.237, 0.743, 21.742], [2.42, 0.755, 19.494], [2.484, 7.752, 21.544], [3.581, 2.435, 19.852], [7.682, 6.234, 15.835], [7.734, 0.733, 21.546], [5.013, 7.744, 21.738], [1.162, 8.111, 17.587], [4.946, 2.639, 17.485], [-0.239, 7.746, 21.744], [3.898, 2.492, 22.025], [6.484, 7.737, 23.129], [1.006, 2.413, 19.835], [8.776, 2.536, 19.887], [1.234, 0.746, 23.134], [7.783, 5.98, 23.499], [9.149, 2.49, 22.028], [6.264, 1.932, 18.841], [5.337, 2.489, 23.553], [2.529, 9.497, 23.504], [1.063, 6.488, 15.325], [6.246, 2.753, 15.961], [7.678, 4.42, 19.427], [10.166, 9.48, 18.164], [-0.219, 2.477, 18.288], [9.038, 0.745, 17.917], [3.674, 6.026, 19.858], [7.652, 0.73, 19.453], [2.484, 4.244, 21.54], [2.534, 5.996, 23.494], [2.532, 2.499, 23.502], [9.151, 5.99, 22.027], [8.91, 9.457, 19.896], [2.577, 9.614, 15.558], [6.176, 7.632, 17.802], [9.147, 9.493, 22.031], [6.483, 0.736, 23.131], [8.72, 3.325, 14.635], [5.34, 5.99, 23.55], [3.901, 5.993, 22.022], [6.298, 4.448, 17.815], [-0.237, 4.241, 21.742], [8.827, 5.99, 19.83], [8.634, 8.161, 17.785], [1.239, 4.244, 23.129], [3.897, 9.493, 22.029], [5.336, 9.489, 23.557], [2.484, 0.75, 21.547], [1.118, 8.213, 15.659], [6.286, 9.932, 12.406], [2.327, 4.62, 15.884], [2.235, 0.913, 16.056], [3.829, 0.56, 17.872], [4.937, 9.399, 18.213], [1.17, 8.414, 13.424], [5.795, 0.74, 14.929], [10.048, 5.905, 11.481], [2.286, 8.164, 10.578], [7.628, 7.633, 12.885], [8.79, 3.867, 17.678], [6.333, 6.006, 19.695], [6.089, 9.98, 16.858], [9.352, 0.737, 15.031], [4.481, 5.834, 16.064], [3.612, 2.163, 15.888], [7.722, 9.66, 14.601], [2.528, 7.781, 12.489], [1.224, 5.965, 19.425]]}, "run_times": ["melt and quench of 2 cells with the learned potential PET-MAD, 64 runs (164 atoms): 2,143 to 8,063 s each on 4 vCPUs (AMD EPYC, Intel Xeon).", "r²SCAN relaxation, 127 runs (164 atoms): 98 to 1,112 s each on 16 vCPUs (AMD EPYC, Intel Xeon).", "HSE06 single point, 3 runs (164 atoms): 463 to 929 s each on 16 vCPUs (AMD EPYC, Intel Xeon)."]}